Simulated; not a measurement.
{"formula": "CeCdTl", "space_group": "P6_3/mmc", "property": "phonon-limited electrical resistivity", "method": {"name": "Harmonic phonons and their coupling to each spin's electrons by linear response in PBEsol, without spin–orbit coupling, and then the Boltzmann equation with the spins held in the ground state's order, whose result our own script scales to the converged plasma energies", "program": "dft", "known_error": "It leaves out magnons and disorder of the spins, and in our tests it gave 0.24 to 0.79 times the measured resistivities of seven magnets that are ordered at 300 K, and Fe's current a polarisation of 21%, against 77% measured in a film (arXiv:2412.20531), but no crystal in those tests has f electrons among its bands."}, "notes": ["The mesh of phonons stands for a supercell 11 Å wide.", "Magnons and disorder of the spins are left out. They add to the resistivity and mix the two spins' currents, the more so the nearer the ordering temperature is, which isn't calculated here. PBEsol treats the f electrons of Ce as ordinary band electrons, which is wrong where they are nearly localised. Spin–orbit coupling, which mixes the spins, is left out too, and may matter with Ce and Tl.", "A magnet's phonons are interpolated plainly, with no correction from the mesh for the Fermi surface, which can put λ a fifth or more off.", "These numbers are for spins that are held in order, which can itself make directions differ. If the real crystal orders only below 300 K, or not at all, then at 300 K its current isn't polarised, and any disordered moments may scatter more than the phonons do.", "It's in PBEsol since we don't run r²SCAN's linear response on magnets.", "The remaining notes are on the crystal's structure and ground state.", "r²SCAN leaves the 4f electron of trivalent Ce at the Fermi level, which can make an insulator a metal. A partly filled 4f shell has several states in r²SCAN, and a calculation can end in one that is up to 0.1 eV per atom above the lowest.", "r²SCAN can give a metal moments that are too large, or that the real one lacks, and can choose the wrong order."], "caution": "Some of these results are doubtful; see the notes after them.", "values": {"resistivity_300K_microohm_cm": 120, "principal_resistivity_300K_microohm_cm": [64, 200, 280], "current_weighted_mean_free_path_300K_nm": 1.7, "size_of_the_currents_spin_polarisation_percent": 0, "carriers_by_spin": {"each": {"plasma_energy_eV": 1.5, "states_at_fermi_level_per_eV_per_atom": 1.66, "electron_phonon_coupling_lambda": 0.32, "transport_electron_phonon_coupling": 0.68}}}, "structure": {"cell": {"a": 5.023, "c": 7.497}, "sites": [["Ce", "2a", 0, 0, 0], ["Cd", "2c", "1/3", "2/3", 0.25], ["Tl", "2d", "1/3", "2/3", 0.75]], "relaxed_in": "r²SCAN", "starting_structure": "a calculated one from the Materials Project"}, "ground_state": {"method": "r²SCAN", "program": "dft", "energy_above_hull_meV_per_atom": 45, "magnetic_order": "antiferromagnetic"}, "notes_on_the_results": {"notes": ["The values aren't for the structure given, but for the one to which it relaxes again in PBEsol, where its volume is 9.1% smaller and its cell's proportions change by 13%. The moments within its atoms' spheres are 29% below the ground state's.", "The resistivity that is given without an axis is the inverse of the conductivity's mean over directions, any mean free path is a mean too, and each plasma energy a root mean square. The mean free path is so short that a real crystal's resistivity would begin to saturate.", "The two spins conduct alike along every direction, so the current isn't polarised.", "Any mean free path isn't scaled to the converged plasma energies, and its convergence wasn't checked. With an eighth of the points on the mesh for the Fermi surface, the resistivity differs by up to 11%. For a spin that carries much of the current, the density of states on the mesh for the Fermi surface is 4% above the converged one, so λ is probably about as much too high. The phonons' own mesh wasn't refined. At q = (0, 0, 0.5), q = (0, 0.25, 0), q = (0, 0.25, 0.5), q = (0.5, 0, 0), q = (0.5, 0, 0.5) and q = (0.5, −0.25, 0.5) in the reciprocal axes of the cell that is given, where a distortion would double the magnetic cell, the phonons are merely interpolated, so an instability there could be missed.", "In PBEsol the crystal relaxed again to a c axis 11% shorter than the ground state's. So a difference from a value for the structure given may be partly the structure's.", "The remaining notes are on the crystal's structure and ground state.", "The crystal lies 45 meV per atom above another structure of this formula, one from OQMD in space group P6_3mc."]}, "run_times": {"this_property": ["PBEsol single point (12 atoms, 45 k-points, spin-polarised): 8 s on 4 vCPUs (AMD EPYC).", "PBEsol single point (12 atoms, 280 k-points, spin-polarised): 17 s on 16 vCPUs (Intel Xeon).", "PBEsol relaxation, 2 runs (12 atoms, 120 k-points, spin-polarised): 10 s (2 steps) and 26 s (7 steps) on 16 vCPUs (Intel Xeon).", "PBEsol DFPT electron–phonon coupling with its ground state and Boltzmann resistivity (12 atoms, 108 k-points, 4-point q-mesh, 2,048-point fine k- and q-mesh, spin-polarised): 42 min on 60 vCPUs (AMD EPYC).", "Together these used 42 vCPU-hours."]}}